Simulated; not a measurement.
{"formula": "BiIn3S4", "space_group": "Cc", "property": "point defect", "of": {"defect": "interstitial Bi"}, "method": {"name": "r²SCAN+rVV10 supercell at one k-point, searched from several starting structures in PBEsol, corrected for its size, and set against HSE06's band edges", "program": "VASP 6.6.1, with our DFT code for the band edges and the permittivity, and pydefect 0.10.1 for the correction", "known_error": "This sort of defect wasn't checked systematically, but donors' levels deeper than 0.1 eV were 0.4 eV from measured ones on average, and anion vacancies' 0.6 eV; formation energies were 0.5 eV off for Schottky and Frenkel pairs, nearly all in halides, and a like calculation of neutral oxygen vacancies was 0.8 eV off."}, "notes": ["Charges from +3 to +1 were calculated, in a supercell of 48 atoms whose images lie 10.4 Å apart. There, at one mean-value k-point, away from Γ, VASP relaxed 14 defect structures with PBEsol, and then, with r²SCAN+rVV10, the best at each charge that the defect held. A relaxation stops, often at its first step in the second functional, once it is predicted to gain under 4 meV more in the first or 8 meV in the second, and that gain is counted. One that runs out of steps may have up to 50 meV left. The size correction (after Kumagai and Oba) uses a static permittivity of 15 to 21 by axis.", "The remaining notes are on the crystal's structure and ground state.", "With spin–orbit coupling a gap in r²SCAN+rVV10 is usually too narrow, so it needn't be nearer the real one than the gap without."], "caution": "Some of these results are doubtful; see the notes after them.", "values": {"host_band_gap_eV": 1.2, "stable_charges": [3, 2, 1, 0], "further_charges_may_be_stable": true, "transition_levels": [{"charges": "+3/+2", "above_valence_band_eV": 0.44, "below_conduction_band_eV": 0.76}, {"charges": "+2/+1", "above_valence_band_eV": 0.52, "below_conduction_band_eV": 0.68}, {"charges": "+1/0", "above_valence_band_eV": 1.19, "below_conduction_band_eV": 0.01, "kind": "shallow donor"}], "formation_energy_with_fermi_level_at_valence_band_top_eV": {"+3": -0.56, "+2": -0.12, "+1": 0.41, "0": 1.6}, "formation_energy_with_fermi_level_in_mid_gap_eV": 1.01, "growth_for_these_energies": {"favours_the_defect": "most", "chemical_potentials_from_elements_at_0_K_eV": {"Bi": 0.0}, "in_equilibrium_with": ["the phases into which the crystal would decompose, in its place", "elemental Bi"]}, "opposite_growth": {"chemical_potentials_from_elements_at_0_K_eV": {"Bi": -0.02}, "in_equilibrium_with": ["the phases into which the crystal would decompose, in its place", "solid BiInS (structure by analogy)", "solid InS from the Materials Project"], "adds_to_formation_energy_eV": 0.02}, "unpaired_electrons": {"+3": 0, "+2": 1, "+1": 0}, "capture_of_a_carrier": {"charge_before": 2, "captures": "electron", "zero_phonon_line_eV": 0.68, "relaxation_energy_eV": 0.21, "mean_phonon_energy_meV": 16, "huang_rhys_factor": 12.9, "classical_barrier_to_nonradiative_capture_eV": 0.27, "emission_peak_if_radiative_eV": 0.47, "emission_width_at_300_K_eV": 0.25}}, "structure": {"cell": {"a": 13.401, "b": 7.148, "c": 8.696, "beta": 102.54}, "sites": [["Bi", "4a", 0, 0.0901, 0], ["In", "4a", 0.0297, 0.3911, 0.7802], ["In", "4a", 0.278, 0.0822, 0.6333], ["In", "4a", 0.3022, 0.3843, 0.287], ["S", "4a", 0.1734, 0.3974, 0.6315], ["S", "4a", 0.1995, 0.0974, 0.3321], ["S", "4a", 0.3701, 0.2204, 0.0705], ["S", "4a", 0.453, 0.2276, 0.7365]], "relaxed_in": "r²SCAN+rVV10", "starting_structure": "a calculated one from the Alexandria database"}, "ground_state": {"method": "r²SCAN+rVV10", "program": "our DFT code", "energy_above_hull_meV_per_atom": 118, "magnetic_order": "none"}, "notes_on_the_results": {"notes": ["Aligned by the mean electrostatic potential, HSE06's valence-band top lies 0.22 eV below r²SCAN+rVV10's, and its conduction-band bottom 0.09 eV above r²SCAN+rVV10's, whose gap is 0.89 eV with the supercell's settings. These values leave out spin–orbit coupling, which narrows the ground state's gap by 0.13 eV. Unless it is said below, a deep level stays put while those edges move, so its depth changes by that edge's shift.", "The level (+1/0) is shallow: no supercell had that charge, and a hydrogen-like model with a calculated band mass of 0.25 free-electron masses binds it by roughly 0.011 eV.", "At a charge of +3, it has 4 S at 2.64 to 2.88 Å and 1 In at 3.16 Å, and one In atom has moved 1.0 Å away from it. At a charge of +2, with one unpaired electron and 44% of the atoms' spin on three Bi, it has 4 S at 2.63 to 2.82 Å and 1 In at 3.07 Å, and 2 S atoms have moved 0.7 to 0.8 Å away from it. At a charge of +1, it has 4 S at 2.62 to 2.82 Å and 1 In at 2.97 Å, and 2 S atoms have moved 0.7 to 0.8 Å away from it.", "These energies put the crystal 118 meV per atom above its competing phases of other formulas, so it is taken as level with them, which narrows the chemical potentials' range or fixes them.", "At a charge of +2 the defect can capture an electron from the conduction-band bottom, which frees 0.68 eV. The atoms then move, by 5.4 amu^½ Å in mass-weighted distance, and give 0.21 eV to phonons, so the emission peaks at 0.47 eV. Of that relaxation, 0.06 eV is the correction for the cell's size, mostly for the ions' polarisation beyond it. The motion and its forces are only those within the cell. By the forces that set off that motion, the phonons' mean energy is 16 meV, and so the Huang–Rhys factor is 13. That makes the band 0.14 eV wide at half its height in the cold, and 0.25 eV at 300 K. The two states' parabolas cross 0.27 eV up, which is the classical barrier to capture without light. Any error in HSE06's gap passes into these energies. Stiff modes rule the phonons' mean energy, so the Huang–Rhys factor is a lower bound. In our tests in GaN, this method's emission peaks were 0.15 to 0.9 eV too low.", "At a charge of +3 and +1 at least one starting structure didn't settle, or rearranged the whole cell, and is left out. No run was made at a charge of 0, so a deeper state there isn't ruled out. No run was made at a negative charge, since the search stops where PBEsol shows no level of the defect's own for more electrons, so such a state isn't ruled out. The search stops at a charge of +3, though the defect has more electrons to lose. So a level may be missing, and the formation energy too high where the Fermi level is low.", "With the Fermi level less than 0.19 eV above the valence-band top its energy is below zero, so it would form until it had pushed the Fermi level back. No growth is in equilibrium with so unstable a crystal. Its own atoms' chemical potentials are on average 0.12 eV higher than those that are used, and one element's may be many times that, which would shift the formation energies, but not the levels.", "The charge +2 is stable by only 0.04 eV, which is within this method's error, so it may not be stable at all. Each charge's spin was chosen at a k-point that splits degenerate levels, and in PBEsol unless another came close there, so a higher one may be the true one. Only its likeliest places were calculated, so a lower one may have been missed. Only the nearest neighbours are listed, so longer bonds may be left out.", "The remaining notes are on the crystal's structure and ground state.", "Spin–orbit coupling narrows the gap in r²SCAN+rVV10 little, if at all. In our tests on such compounds of Pb, Bi or Po, that gap was typically 20 to 30% narrower than HSE06's, which may itself be too wide."]}, "run_times": {"this_property": ["Our DFT code, r²SCAN single point, 2 runs (16 atoms): 21 s (30 k-points) and 37 s (120 k-points) on 4 vCPUs (Intel Xeon).", "Our DFT code, r²SCAN single point with band energies, 3 runs (16 atoms): from 15 s (48 k-points, bands at 4 k-points) to 47 s (72 k-points, bands at 22 k-points) on 4 vCPUs, summing to 1.8 min.", "Our DFT code, HSE06 single point with band energies (16 atoms, 36 k-points, bands at 1 k-point): 1.9 min on 16 vCPUs (AMD EPYC).", "Our DFT code, r²SCAN DFPT Γ-point phonons, permittivity and Born charges with their ground state (16 atoms, 72 k-points, 180-point k-mesh for the density and further k-points of its own for the field's response): 5.4 min on 16 vCPUs (Intel Xeon).", "pydefect, finite-size charge corrections, 19 runs: 2 s each on 4 vCPUs, summing to 38 s.", "Its runs, timed or not, include those on the perfect crystal, and any on an element, but not those behind its hull of competing phases."]}}